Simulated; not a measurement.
{"formula": "Zr4CN3", "space_group": "R-3m", "property": "electric field gradients and quadrupole couplings", "method": {"name": "r²SCAN", "program": "dft", "known_error": "In our tests on 74 crystals, 83 quadrupole couplings of various elements lay typically 10% from the measured ones, and within 25% four times in five, though small ones can be far off."}, "notes": ["The gradients are for atoms at rest. Vzz is the tensor's principal value of largest size. A coupling is the size of eQVzz/h, for the isotope's tabulated quadrupole moment Q (Stone, IAEA, INDC(NDS)-0833, 2021). A site's number counts its element's sites in the structure's order."], "caution": "Some of these results are doubtful; see the notes after them.", "structure": {"cell": {"a": 3.267, "c": 32.015}, "sites": [["Zr", "6c", 0, 0, 0.1258], ["Zr", "6c", 0, 0, 0.3746], ["C", "3a", 0, 0, 0], ["N", "3b", 0, 0, 0.5], ["N", "6c", 0, 0, 0.2484]], "relaxed_in": "r²SCAN", "starting_structure": "a calculated one from the Materials Project"}, "values": {"sites": {"Zr1": {"Vzz_1e21_V_per_m2": 0.39, "asymmetry": 0.0, "isotope": "91Zr", "quadrupole_coupling_size_MHz": 1.68, "highest_NQR_line_MHz": 0.504}, "Zr2": {"Vzz_1e21_V_per_m2": 0.29, "asymmetry": 0.0, "isotope": "91Zr", "quadrupole_coupling_size_MHz": 1.25, "highest_NQR_line_MHz": 0.374}, "C": {"Vzz_1e21_V_per_m2": 0.26, "asymmetry": 0.0}, "N1": {"Vzz_1e21_V_per_m2": -0.05, "asymmetry": 0.0, "Vzz_axis": "along c", "isotope": "14N", "quadrupole_coupling_size_MHz": 0.025, "highest_NQR_line_MHz": 0.019}, "N2": {"Vzz_1e21_V_per_m2": -0.27, "asymmetry": 0.0, "Vzz_axis": "along c", "isotope": "14N", "quadrupole_coupling_size_MHz": 0.132, "highest_NQR_line_MHz": 0.099}}}, "ground_state": {"method": "r²SCAN", "program": "dft", "energy_above_hull_meV_per_atom": 14, "magnetic_order": "none"}, "notes_on_the_results": {"notes": ["By Löwdin's projections, N1's p orbital along the axis of Vzz holds 1.42 electrons, and the two across it 1.42 each on average; N2's p orbital along the axis of Vzz holds 1.43 electrons, and the two across it 1.42 each on average. These counts move charge from anions to cations, so they compare only between sites with like neighbours, and to about 0.03 electron. In our tests an imbalance of under 0.2 electron followed the gradient poorly.", "At Zr1, Zr2 and C, a coarser mesh of k-points may change the gradient by up to a quarter, or by 0.04 × 10²¹ V/m² where it is small."]}, "run_times": {"this_property": ["r²SCAN single point with electric field gradients (8 atoms, 4,563 k-points): 15 s on 16 vCPUs (AMD EPYC).", "r²SCAN single point with electric field gradients (8 atoms, 2,000 k-points): 16 s on 4 vCPUs (AMD EPYC).", "r²SCAN single point (8 atoms, 1,024 k-points): 12 s on 4 vCPUs (AMD EPYC).", "Together these used 5.9 vCPU-minutes."]}}